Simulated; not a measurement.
{"formula": "Sr2Au4Ge3Si", "space_group": "P-4m2", "property": "surface energy and work function", "of": {"face": "(0 0 1)", "terminations": ["half a plane of Sr, with Au at 1.36 Å beneath it as cut", "half a plane of Sr, with Ge at 1.21 Å beneath it as cut"]}, "method": {"name": "r²SCAN on a slab", "program": "dft", "known_error": "In our r²SCAN tests, work functions were 0.2 eV too low on average and up to 0.7 (37 faces of 16 crystals), and five elements' mean surface energies within 21% of measurement; compounds' are untested."}, "notes": ["The surface stress is rough: in our test on one face of a metal, it went from 0.8 to 1.9 N/m with the mesh and the thickness.", "The cut leaves half of one plane on each side, and a face that ends in a whole plane can have very different values.", "The cut breaks 20.0 Sr–Au (3.44 to 3.45 Å), 15.0 Sr–Ge (3.39 to 3.47 Å), 5.0 Au–Ge (2.57 Å) and 5.0 Sr–Si (3.47 Å) bonds per nm², for the two new faces together.", "The slab's two sides differ, so its energy and stress are their means, and any pair of numbers is in the order of the terminations.", "The slab is bare and stoichiometric. A learned potential (PET-OMat) chose its cut and starting positions, from which r²SCAN relaxed it, with its middle held. A reconstruction may have been missed, and no other thickness was tried.", "The values leave out spin–orbit coupling."], "structure": {"cell": {"a": 4.475, "c": 10.562}, "sites": [["Sr", "2g", 0, 0.5, 0.2484], ["Au", "1a", 0, 0, 0], ["Au", "1b", 0.5, 0.5, 0], ["Au", "2g", 0, 0.5, 0.623], ["Ge", "1c", 0.5, 0.5, 0.5], ["Ge", "2g", 0, 0.5, 0.8666], ["Si", "1d", 0, 0, 0.5]], "relaxed_in": "r²SCAN", "starting_structure": "a calculated one from the Alexandria database", "slab": {"atoms": 40, "thickness_A": 21.1, "surface_cell": {"a": 6.33, "b": 6.33, "gamma": 90.0}}}, "values": {"mean_surface_energy_J_per_m2": 1.08, "work_function_eV": [2.03, 2.08], "mean_tensile_surface_stress_averaged_over_directions_N_per_m": -0.5, "outer_atoms_move_out_from_slab_middle_A": [{"Sr": -0.39}, {"Sr": -0.37}]}, "ground_state": {"method": "r²SCAN", "program": "dft", "energy_above_hull_meV_per_atom": 37, "magnetic_order": "none"}, "notes_on_the_results": {"notes": ["Another cut of this face gives 1.1 J/m², as the mean of its two sides.", "Another cut of this face gives 0.98 J/m²."]}, "run_times": {"this_property": ["The learned potential PET-OMat, first guess at the structure, which DFT may not use (10 atoms): 12 s on 4 vCPUs (AMD EPYC).", "The learned potential PET-OMat, screening and relaxations of candidate slabs, 3 runs (at most 112 atoms): from 38 s (1 face) to 5.2 min (13 faces) on 16 vCPUs (AMD EPYC), summing to 6.6 min.", "r²SCAN relaxation in a fixed cell, 5 runs (cell with vacuum): from 62 s (20 atoms, 81 k-points, 5 steps) to 3.2 min (40 atoms, 18 k-points, 6 steps) on 16 vCPUs (Intel Xeon), summing to 11 min.", "r²SCAN single point, 9 runs: from 22 s (10 atoms, 1,183 k-points) to 3.8 min (40 atoms, 81 k-points, cell with vacuum) on 16 vCPUs, summing to 16 min.", "Together these used 8.9 vCPU-hours.", "These runs were for 5 cuts of its faces together."]}}